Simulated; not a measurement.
{"formula": "V3Ni", "space_group": "Pm-3n", "property": "surface energy and work function", "of": {"face": "(1 1 0)", "terminations": ["Ni, with V at 0.82 Å beneath it as cut", "V, with V at 0.82 Å and V at 1.64 Å beneath it as cut"]}, "method": {"name": "r²SCAN on a slab", "program": "dft"}, "notes": ["The cut breaks 39.4 V–Ni (2.59 to 2.60 Å) and 32.8 V–V (2.32 to 2.85 Å) bonds per nm², for the two new faces together.", "The slab's two sides differ, so its energy and stress are their means, and any pair of numbers is in the order of the terminations.", "The slab is bare and stoichiometric. A learned potential (PET-OMat) chose its cut and starting positions, from which r²SCAN relaxed it, with its middle held."], "caution": "Some of these results are doubtful; see the notes after them.", "values": {"mean_surface_energy_J_per_m2": null, "work_function_eV": null}, "structure": {"cell": {"a": 4.641}, "sites": [["V", "6c", 0.25, 0, 0.5], ["Ni", "2a", 0, 0, 0]], "relaxed_in": "r²SCAN", "starting_structure": "a calculated one from the Materials Project", "slab": {"atoms": 32, "thickness_A": 13.1, "surface_cell": {"a": 4.64, "b": 6.56, "gamma": 90.0}}}, "ground_state": {"method": "r²SCAN", "program": "dft", "energy_above_hull_meV_per_atom": 0, "magnetic_order": "antiferromagnetic"}, "notes_on_the_results": {"notes": ["The slab, or the cell that it's set against, may not have kept the crystal's state of spins and orbitals. So its figures are unreliable, and none is given as a value.", "The remaining notes are on the crystal's structure and ground state.", "DFT often gives a metal weak moments that the real one lacks, so this one's may not be real."], "on_the_method": {"known_error": "None applies, since it gives no value."}}, "run_times": {"this_property": ["The learned potential PET-OMat, first guess at the structure, which DFT may not use (8 atoms): 8 s on 4 vCPUs (Intel Xeon).", "The learned potential PET-OMat, screening and relaxations of candidate slabs, 3 runs (at most 96 atoms): from 41 s (1 face) to 1.7 min (8 faces) on 16 vCPUs, summing to 3.5 min.", "r²SCAN relaxation in a fixed cell, with its SCF unconverged, 5 runs (spin-polarised, cell with vacuum): from 8.3 min (24 atoms, 64 k-points) to 92 min (48 atoms, 36 k-points) on 16 vCPUs, summing to 2.9 h.", "r²SCAN relaxation in a fixed cell, unfinished (48 atoms, 30 k-points, spin-polarised, cell with vacuum): 5.0 h on 32 vCPUs (AMD EPYC).", "r²SCAN relaxation in a fixed cell, 4 runs (spin-polarised, cell with vacuum): from 2.2 h (32 atoms, 48 k-points, 5 steps) to 3.3 h (24 atoms, 64 k-points, 13 steps) on 32 vCPUs, summing to 11 h.", "r²SCAN single point, 7 runs (spin-polarised): from 1.8 min (8 atoms, 2,016 k-points) to 34 min (48 atoms, 81 k-points, cell with vacuum) on 16 vCPUs (AMD EPYC), summing to 1.7 h.", "Together these used 574 vCPU-hours.", "These runs were for 5 cuts of its faces together."]}}